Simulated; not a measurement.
{"property": "binding energies and charge levels of a defect pair", "host": "orthorhombic Si₂N₂O", "formula": "Si2N2O", "space_group": "Cmc2_1", "defect": "B on a site of Si next to C on a site of N", "symbol": "B_Si–C_N", "method": "The defects' values and the gaps are calculated by DFT, and not measured. The main ones are the hybrid HSE06's, with PBE0's and r²SCAN's beside them where those were obtained. The program is the DFT code, a plane-wave PAW code, at 420 eV, with one mean-value k-point in each supercell. In every functional the cell is held at r²SCAN's lattice, and the host's sites and the distances between them are r²SCAN's. At each charge r²SCAN relaxed many starts in the small cell (sites, bonds made or broken, spins and random moves), and the best of those in the main cell. HSE06 then relaxed the best few at the charges that might be stable, with further starts where a carrier might settle on one atom. PBE0, whose gap is wider, relaxed HSE06's lowest states again. Charged cells have Kumagai and Oba's correction (Phys. Rev. B 89, 195205), by our own code, with the static permittivity. Band edges are the perfect crystal's in the same functional, a hybrid's from a coarse mesh plus r²SCAN's change to a fine one, and they aren't shifted to the measured gap. As a check of the size, r²SCAN's lowest structures were relaxed again in the large cell. There is no spin–orbit coupling, dispersion term or vibrational energy. Each run's spin is collinear and fixed. Open shells with no net spin were tried only on dangling bonds in a covalent crystal, or where some moments had turned over by themselves. Holes on separate anions were mostly tried only with parallel spins, so their net spin is undecided.", "known_error": "Against 60 measured levels of pairs, most of them in Si and none a deep one in an oxide, this method's HSE06 missed by 0.09 eV on average and by at most 0.42, so close levels or spins may be in the wrong order, and 14 of the 60 came out metastable or at or beyond a band's edge. Against 18 measured binding energies HSE06 missed by 0.21 eV on average and by at most 0.74, nearly always binding too strongly. Other functionals' values weren't checked against measurements. Levels in wide-gap oxides and nitrides are probably less sure, since they move with the share of exact exchange. The large cell moved about 95% of r²SCAN's levels and bindings by 0.09 eV or less, though it tends to move a layered host's further. Searching 61 defects again, with three times the random moves, found a lower state in HSE06 for 5 of them, by 0.2 to 0.5 eV, and at 7 of 183 stable charges.", "definitions": "The two parts are nearest neighbours of their kinds of site, except where an atom has left its site and joins them, and an interstitial lies beside its partner or on an atom beside it. A binding energy is the separate parts' energy less the pair's, so it's positive where they attract. At a fixed charge the parts share it in the cheapest way that their counted states allow, which may leave a hole (h⁺) or an electron (e⁻) to the crystal. At a given Fermi level each has its own stable charge, and electrons come and go at that level. A neutral defect is the lowest of its neutral state and its charged ones with their carriers given to the crystal, at the band's edge or self-trapped. Each charge has the lowest sites, shape and spin that were found for it, so a level may join states on unlike sites. Levels are thermodynamic. Stable charges, structures and unlabelled values are HSE06's. A level at or just beyond an edge is of a localised state, and may lie inside the real gap, above all where HSE06's is too narrow. Another functional's values are for the same charges, from its own valence band, and may lie outside its own gap. They're left out where no such state was obtained in it, or its lowest isn't counted. A state isn't counted if a carrier has over 30% of its weight spread on the far half of the atoms, so shallow, hydrogen-like levels are missing, and such a donor or acceptor shows as charged across the gap. Nor is one in which the host breaks down at an extreme charge, by joining its anions with more holes than the parts bring or by further atoms leaving their sites, though most that have a milder charge's shape do count, as do most pairs with v_O at +2. Such states weren't searched in full. A state's energy is its cell's less the perfect cell's, with its electrons exchanged at the valence band's top and no reservoir for its atoms. Its nearest atoms are in Å from its middle. An atom's moment is the spin in its share of the cell, which can be a neighbour's dangling bond's. A small v is a vacancy.", "notes_with_values_in_HSE06_unless_they_name_another_method": ["Some of these results are doubtful; see the notes after them."], "band_gap_eV": {"HSE06": 6.61, "PBE0": 7.36, "r2SCAN": 5.61}, "binding_energies": {"at_fixed_charge": [{"reaction": "B_Si(+1) + C_N(+1) → B_Si–C_N(+2)", "binding_eV": {"HSE06": 2.38, "PBE0": 2.4, "r2SCAN": 1.58, "r2SCAN_in_the_large_cell": 1.55}}, {"reaction": "B_Si(0) + C_N(0) → B_Si–C_N(0)", "binding_eV": {"HSE06": 0.7, "PBE0": 0.7, "r2SCAN": 0.58, "r2SCAN_in_the_large_cell": 0.57}}, {"reaction": "B_Si(-1) + C_N(0) → B_Si–C_N(-1)", "binding_eV": {"HSE06": 0.32, "PBE0": 0.32, "r2SCAN": 0.31, "r2SCAN_in_the_large_cell": 0.3}}, {"reaction": "B_Si(-1) + C_N(-1) → B_Si–C_N(-2)", "binding_eV": {"HSE06": -1.1, "PBE0": -1.1, "r2SCAN": -1.08, "r2SCAN_in_the_large_cell": -1.09}}], "by_fermi_level_in_HSE06": [{"fermi_level": "the valence band's top", "reaction": "B_Si(+1) + C_N(+1) → B_Si–C_N(+2)", "binding_eV": {"HSE06": 2.38}}, {"fermi_level": "mid-gap", "reaction": "B_Si(-1) + C_N(-1) → B_Si–C_N(-1) + e⁻", "binding_eV": {"HSE06": -0.3}}, {"fermi_level": "the conduction band's bottom", "reaction": "B_Si(-1) + C_N(-1) → B_Si–C_N(-2)", "binding_eV": {"HSE06": -1.1}}], "between_neutral_defects_in_HSE06": {"binding_eV": {"HSE06": 0.7}, "with_their_carriers_in_the_crystal": []}, "further_apart_in_r2SCAN": {"charge": -2, "about": "Some pairings beyond nearest neighbours, on the nearest pair's kinds of site, each relaxed once at its spin, with no search. A negative energy means that it's bound more strongly.", "pairings": [{"sites_apart_Å": 3.21, "energy_above_the_nearest_pair_eV": {"r2SCAN": -0.26}}, {"sites_apart_Å": 3.23, "energy_above_the_nearest_pair_eV": {"r2SCAN": -0.3}}, {"sites_apart_Å": 3.47, "energy_above_the_nearest_pair_eV": {"r2SCAN": -0.35}}, {"sites_apart_Å": 3.89, "energy_above_the_nearest_pair_eV": {"r2SCAN": -0.52}}, {"sites_apart_Å": 3.9, "energy_above_the_nearest_pair_eV": {"r2SCAN": -0.5}}]}}, "stable_charges_in_HSE06": [2, 0, -1, -2], "charge_transition_levels": [{"transition": "(+2/0)", "above_valence_band_eV": {"HSE06": 1.04, "PBE0": 1.43, "r2SCAN": 0.23, "r2SCAN_in_the_large_cell": 0.22}, "below_conduction_band_in_HSE06_eV": 5.57}, {"transition": "(0/-1)", "above_valence_band_eV": {"HSE06": 1.47, "PBE0": 1.85, "r2SCAN": 0.87, "r2SCAN_in_the_large_cell": 0.87}, "below_conduction_band_in_HSE06_eV": 5.14}, {"transition": "(-1/-2)", "above_valence_band_eV": {"HSE06": 4.11, "PBE0": 4.5, "r2SCAN": 3.46, "r2SCAN_in_the_large_cell": 3.47}, "below_conduction_band_in_HSE06_eV": 2.5}], "levels_of_metastable_charges_between": [{"transition": "(+2/+1)", "above_valence_band_eV": {"HSE06": 1.08, "r2SCAN": 0.32}, "below_conduction_band_in_HSE06_eV": 5.52}, {"transition": "(+1/0)", "above_valence_band_eV": {"HSE06": 1.0, "r2SCAN": 0.15}, "below_conduction_band_in_HSE06_eV": 5.61}], "parts_alone": {"B_Si": {"stable_charges_in_HSE06": [1, 0, -1], "charge_transition_levels": [{"transition": "(+1/0)", "above_valence_band_eV": {"HSE06": 0.27, "PBE0": 0.65, "r2SCAN": -0.18, "r2SCAN_in_the_large_cell": -0.19}, "below_conduction_band_in_HSE06_eV": 6.33}, {"transition": "(0/-1)", "above_valence_band_eV": {"HSE06": 1.09, "PBE0": 1.47, "r2SCAN": 0.6, "r2SCAN_in_the_large_cell": 0.6}, "below_conduction_band_in_HSE06_eV": 5.52}]}, "C_N": {"stable_charges_in_HSE06": [1, 0, -1], "charge_transition_levels": [{"transition": "(+1/0)", "above_valence_band_eV": {"HSE06": 0.13, "PBE0": 0.49, "r2SCAN": -0.35, "r2SCAN_in_the_large_cell": -0.35}, "below_conduction_band_in_HSE06_eV": 6.48}, {"transition": "(0/-1)", "above_valence_band_eV": {"HSE06": 2.68, "PBE0": 3.08, "r2SCAN": 2.07, "r2SCAN_in_the_large_cell": 2.07}, "below_conduction_band_in_HSE06_eV": 3.92}]}}, "states": [{"method": "HSE06", "charge": 4, "stable_for_fermi_levels_eV": null, "net_spin_μB": 0, "structure": "One O lies between the sites, with 1 B at 1.36 Å and 1 Si at 1.59 Å. One B lies 0.98 Å from a 4-fold site of Si, with 2 O at 1.32 to 1.36 Å and 1 C at 1.57 Å. One C lies 0.62 Å from a 4-fold site of Si, with 2 N at 1.31 to 1.39 Å and 1 B at 1.57 Å. A 2-fold site of O is empty, 1.57 Å from the O, 2.61 Å from the B and 3.79 Å from the C. A 3-fold site of N is empty, 1.25 Å from the O, 1.43 Å from the B and 1.97 Å from the C. The two empty sites are 2.72 Å apart. Of the host's other atoms, these have drawn together: Si–Si from 2.94 to 2.43 Å and Si–O from 3.34 to 1.88 Å.", "energy_eV": {"HSE06": 618.006}, "of_which_Kumagai_Oba_correction_eV": 3.593}, {"method": "HSE06", "charge": 3, "stable_for_fermi_levels_eV": null, "net_spin_μB": 1, "structure": "One O lies 0.46 Å from a 3-fold site of N, with 1 B at 1.42 Å and 2 Si at 1.77 to 1.83 Å. One B lies 0.86 Å from a 4-fold site of Si, with 2 O at 1.30 to 1.42 Å and 1 C at 1.54 Å. One C lies 0.74 Å from a 4-fold site of Si, with 2 N at 1.30 to 1.37 Å and 1 B at 1.54 Å. A 2-fold site of O is empty, 2.50 Å from the O, 2.84 Å from the B and 3.94 Å from the C. Its largest moments, in μB, are 0.53 on Si.", "energy_eV": {"HSE06": 618.331}, "of_which_Kumagai_Oba_correction_eV": 2.1}, {"method": "HSE06", "charge": 2, "stable_for_fermi_levels_eV": [0.0, 1.04], "net_spin_μB": 0, "structure": "One O lies 0.49 Å from a 3-fold site of N, with 1 B at 1.41 Å and 2 Si at 1.81 to 1.83 Å. One B lies 0.84 Å from a 4-fold site of Si, with 2 O at 1.31 to 1.41 Å and 1 C at 1.54 Å. One C lies 0.76 Å from a 4-fold site of Si, with 2 N at 1.31 to 1.37 Å and 1 B at 1.54 Å. A 2-fold site of O is empty, 2.48 Å from the O, 2.86 Å from the B and 3.96 Å from the C. Of the host's other atoms, these have drawn together: Si–Si from 3.14 to 2.60 Å.", "energy_eV": {"HSE06": 617.872}, "of_which_Kumagai_Oba_correction_eV": 0.936, "nearest_atoms": ["O -0.36 0.36 -0.90", "B 0.07 0.65 0.41", "C -0.97 0.51 1.53", "Si 0.10 -1.31 -1.48", "N -1.40 1.61 2.09", "O 1.27 0.80 0.93", "N -0.97 -0.78 2.01", "Si 2.70 -1.20 -1.36", "Si -1.61 1.57 -1.41"], "next_state_found": {"method": "HSE06", "higher_by_eV": {"HSE06": 0.17}, "net_spin_μB": 0, "structure": "One O lies 0.98 Å from a 4-fold site of Si, with 1 C at 1.27 Å, 1 B at 1.47 Å, 3 N at 2.37 to 2.90 Å, 3 Si at 2.51 to 3.05 Å and 2 O at 2.96 to 3.03 Å. One B lies 0.50 Å from a 4-fold site of Si, with 2 N at 1.41 to 1.43 Å and 1 O at 1.47 Å. One C lies on a 3-fold site of N, with 1 O at 1.27 Å and 2 Si at 1.85 to 1.90 Å. A 2-fold site of O is empty, 1.49 Å from the O, 1.97 Å from the B and 2.74 Å from the C."}}, {"method": "HSE06", "charge": 1, "stable_for_fermi_levels_eV": null, "net_spin_μB": 1, "structure": "One O lies between the sites, with 1 C at 1.38 Å, 1 B at 1.41 Å, 3 N at 2.38 to 3.03 Å, 4 Si at 2.57 to 2.99 Å and 2 O at 2.96 to 3.03 Å. One B lies 0.41 Å from a 4-fold site of Si, with 1 O at 1.41 Å and 2 N at 1.44 to 1.46 Å. One C lies 0.30 Å from a 3-fold site of N, with 1 O at 1.38 Å and 2 Si at 1.80 to 1.84 Å. A 2-fold site of O is empty, 1.30 Å from the O, 1.88 Å from the B and 2.66 Å from the C. Its largest moments, in μB, are 0.68 on C and 0.12 on O.", "energy_eV": {"HSE06": 618.956}, "of_which_Kumagai_Oba_correction_eV": 0.203}, {"method": "HSE06", "charge": 0, "stable_for_fermi_levels_eV": [1.04, 1.47], "net_spin_μB": 0, "structure": "One B lies on a 4-fold site of Si, with 1 O at 1.50 Å, 2 N at 1.56 Å and 1 C at 1.63 Å. One C lies on a 3-fold site of N, with 1 B at 1.63 Å, 2 Si at 1.88 Å and 1 O at 2.35 Å. Those two atoms are 1.63 Å apart.", "energy_eV": {"HSE06": 619.952}, "of_which_Kumagai_Oba_correction_eV": 0, "nearest_atoms": ["B 0.15 0.07 0.80", "C -0.15 -0.07 -0.80", "O 1.61 0.37 0.70", "N -0.16 -1.31 1.46", "N -0.62 1.26 1.45", "Si 0.31 -1.63 -1.74", "Si -1.08 1.27 -1.74"], "next_state_found": {"method": "HSE06", "higher_by_eV": {"HSE06": 0.07}, "net_spin_μB": 0, "structure": "One C lies on a 3-fold site of N, with 1 B at 1.64 Å and 2 Si at 1.88 Å. One B lies on a 4-fold site of Si, with 1 O at 1.45 Å, 2 N at 1.58 to 1.60 Å and 1 C at 1.64 Å. Those two atoms are 1.64 Å apart."}}, {"method": "HSE06", "charge": -1, "stable_for_fermi_levels_eV": [1.47, 4.11], "net_spin_μB": 1, "structure": "One B lies on a 4-fold site of Si, with 1 O at 1.49 Å, 2 N at 1.60 Å and 1 C at 1.63 Å. One C lies on a 3-fold site of N, with 1 B at 1.63 Å and 2 Si at 1.81 Å. Those two atoms are 1.63 Å apart. Its largest moments, in μB, are 0.78 on C.", "energy_eV": {"HSE06": 621.423}, "of_which_Kumagai_Oba_correction_eV": 0.315, "nearest_atoms": ["B 0.16 0.06 0.80", "C -0.16 -0.06 -0.80", "O 1.61 0.33 1.01", "N -0.23 -1.33 1.48", "N -0.68 1.25 1.47", "Si -1.13 1.19 -1.67", "Si 0.21 -1.60 -1.67"], "next_state_found": {"method": "HSE06", "higher_by_eV": {"HSE06": 0.05}, "net_spin_μB": 1, "structure": "One B lies on a 4-fold site of Si, with 1 O at 1.48 Å, 2 N at 1.60 to 1.61 Å and 1 C at 1.63 Å. One C lies on a 3-fold site of N, with 1 B at 1.63 Å and 2 Si at 1.81 Å. Those two atoms are 1.63 Å apart. Its largest moments, in μB, are 0.78 on C."}}, {"method": "HSE06", "charge": -2, "stable_for_fermi_levels_eV": [4.11, 6.61], "net_spin_μB": 0, "structure": "One B lies on a 4-fold site of Si, with 1 O at 1.51 Å, 1 C at 1.59 Å and 2 N at 1.62 to 1.64 Å. One C lies on a 3-fold site of N, with 1 B at 1.59 Å and 2 Si at 1.73 to 1.74 Å. Those two atoms are 1.59 Å apart.", "energy_eV": {"HSE06": 625.53}, "of_which_Kumagai_Oba_correction_eV": 1.166, "nearest_atoms": ["B 0.15 0.70 -0.34", "C -0.15 -0.70 0.34", "O 1.59 1.12 -0.18", "N -0.20 0.60 -1.92", "N -0.72 1.90 0.37", "Si -1.13 -1.96 -0.32", "Si 0.16 -0.92 2.04"], "next_state_found": {"method": "HSE06", "higher_by_eV": {"HSE06": 0.02}, "net_spin_μB": 0, "structure": "One B lies on a 4-fold site of Si, with 1 O at 1.51 Å, 1 C at 1.59 Å and 2 N at 1.63 Å. One C lies on a 3-fold site of N, with 1 B at 1.59 Å and 2 Si at 1.73 Å. Those two atoms are 1.59 Å apart."}}, {"method": "HSE06", "charge": -3, "stable_for_fermi_levels_eV": null, "net_spin_μB": 1, "structure": "One B lies on a 4-fold site of Si, with 1 O at 1.46 Å, 1 C at 1.60 Å and 2 N at 1.63 to 1.66 Å. One C lies on a 3-fold site of N, with 1 B at 1.60 Å and 2 Si at 1.74 Å. Those two atoms are 1.60 Å apart. Its largest moments, in μB, are 0.27 on Si and 0.23 on Si.", "energy_eV": {"HSE06": 633.441}, "of_which_Kumagai_Oba_correction_eV": 2.444}], "search": {"charges_tried": [-4, -3, -2, -1, 0, 1, 2, 3, 4, 5, 6], "r2SCAN_relaxations_in_the_small_cell": 624, "r2SCAN_relaxations_in_the_main_cell": 71, "HSE06_relaxations": 36}, "host_crystal": {"lattice": "relaxed in r²SCAN", "primitive_cell_Å": ["0.0000 0.0000 4.8561", "4.4422 2.7507 0.0000", "-4.4422 2.7507 0.0000"], "atoms_Å": ["Si -2.8714 3.5795 4.8557", "Si 2.8714 1.9219 2.4276", "Si 2.8714 3.5795 4.8557", "Si -2.8714 1.9219 2.4276", "O 0.0000 1.1598 0.2482", "O 0.0000 4.3416 2.6763", "N -2.5025 3.4336 3.1812", "N 2.5025 2.0679 0.7531", "N 2.5025 3.4336 3.1812", "N -2.5025 2.0679 0.7531"], "static_permittivity_in_r2SCAN_xx_yy_zz": [5.3, 6.1, 6.4], "supercells": {"small": {"atoms": 80, "nearest_image_Å": 10.4}, "main": {"atoms": 160, "nearest_image_Å": 13.5, "matrix": [[-2, 2, 1], [-2, -2, -1], [0, -2, 1]], "k_point": [0.23, 0.27, -0.25]}, "large": {"atoms": 320, "nearest_image_Å": 17.2}}}, "notes_on_the_results": {"notes_with_values_in_HSE06_unless_they_name_another_method": ["B_Si–C_N(+2) has rearranged so that the C lies 0.76 Å from a site of Si, so its binding and levels aren't those of a plain pair on nearest sites.", "B_Si–C_N(+2) has more of the host's atoms off their sites than at -2, so its further carriers may be held by the rearranged host as much as by the defect.", "In r²SCAN, at some Fermi levels, the atoms of B_Si–C_N are lower as another defect of charge +1, which isn't counted. There: One O lies on a 3-fold site of N, with 2 Si at 1.66 Å. One B lies 0.39 Å from a 4-fold site of Si, with 2 N at 1.47 Å and 1 C at 1.52 Å. One C lies 0.31 Å from a 2-fold site of O, with 1 B at 1.52 Å, 1 Si at 1.86 Å and 1 N at 2.41 Å. Its largest moments, in μB, are 0.84 on C."]}, "run_times": ["search of many r²SCAN relaxations, four at a time, in the small cell, 13 runs (80 atoms): 522 to 1,981 s each on 16 vCPUs (AMD EPYC).", "r²SCAN relaxation, in the main cell, 77 runs: 28 to 313 s each on 8 vCPUs (AMD EPYC, Intel Xeon).", "HSE06 band edges, in the primitive cell (10 atoms): 25 s on 32 vCPUs (AMD EPYC).", "r²SCAN band edges, in the primitive cell, 2 runs (10 atoms): 5 to 22 s each on 32 vCPUs (AMD EPYC).", "HSE06 relaxation, in the main cell, 37 runs: 6 to 16 s each on one H100.", "r²SCAN relaxation, in the large cell, 6 runs: 4 to 8 s each on one H100.", "PBE0 relaxation, in the main cell, 6 runs: 5 to 7 s each on one H100.", "PBE0 band edges, in the primitive cell (10 atoms): 18 s on 32 vCPUs (AMD EPYC)."]}